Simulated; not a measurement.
{"formula": "CaU3P4", "space_group": "Cmmm", "property": "optical response and colour of a metal", "method": {"name": "r²SCAN", "program": "dft", "known_error": "In our tests on 21 metals, its reflectance near 633 nm missed the measured one by 4 percentage points in the median, but by 19 to 28 in copper, TiN and AuAl₂, and in an earlier test by 38 in VN."}, "notes": ["The spectrum is that of independent particles, without local fields or spin–orbit coupling. The free electrons' damping isn't calculated, but taken as 0.1 eV. The transitions between bands are smeared by 0.1 eV, and their lifetimes, which would smooth peaks and dips, are left out.", "A reflectance is a flat surface's at normal incidence, and the colour is that of its mirror reflection in daylight. They and ε are means over polarisations. The film is free-standing and has that mean ε, and the sunlight is AM1.5G. The sphere is far smaller than the wavelength, and a value for a range is a mean over photon energy. The dip is the lowest clear local minimum from 390 to 750 nm, and its place is only rough.", "These are the figures of the magnetic order that is given, and can change much with that order. The plasma energy and colour can be far off if the moments are false. Correlation, which makes the electrons of a narrow f band heavier, is left out, so the real plasma energies are probably lower. r²SCAN misplaces the f levels of uranium, so the transitions from or to them are unreliable.", "The lowest plasmon is taken as the first energy at which ε₁ rises through zero with an ε₂ under 2, or under 5 if that zero is sharp. The strongest peak of energy loss can lie far higher. Over 8 eV ε₁ often grazes zero, so the plasmon can be many eV wide, and another zero could have counted. Its energy hasn't been tested against measurement.", "The remaining notes are on the crystal's structure and ground state.", "A partly filled 5f shell has several states in r²SCAN, and a calculation can end in one that is up to 0.1 eV per atom above the lowest, with another gap and another ranking of the magnetic orders. In our tests, r²SCAN's volumes for metals with moments on uranium ran from 4% too small to 7% too large.", "DFT can miss strong correlation in the 5f bands of uranium, so the real states at the Fermi level may be quite different.", "r²SCAN can give a metal moments that are too large, or that the real one lacks, and can choose the wrong order."], "caution": "The crystal's structure or ground state is in some doubt; see the notes after the results.", "values": {"unscreened_plasma_energy_of_free_electrons_eV": 2.25, "least_unscreened_plasma_energy_over_polarisations_eV": 2.12, "polarisation_of_plasmon_and_onset": "along c", "lowest_plasmon_eV": 16.71, "interband_onset_eV": null, "reflectance_percent": {"450 nm": 35, "550 nm": 33, "633 nm": 32, "650 nm": 33}, "permittivity_at_633_nm": {"ε1": 6.9, "ε2": 7.9}, "dip_in_reflectance": {"wavelength_nm": 610, "reflectance_percent": 32}, "interband_ε2": {"0.5 eV": 24, "0.75 eV": 17, "1 eV": 9.8, "1.25 eV": 8.3, "1.5 eV": 8.5, "2 eV": 7.7, "3 eV": 9.5, "5 eV": 6.6}, "colour_CIELAB": {"L*": 64, "a*": 1, "b*": -2, "C*": 2}, "sunlight_absorbed_by_an_opaque_piece_percent": 63, "daylight_through_a_10_nm_film_percent": 45, "width_of_hyperbolic_range_eV": 0.0, "absorption_of_a_small_sphere_in_water_um2_per_um3": {"400 to 700 nm": 11, "700 to 1350 nm": 8.0}, "mean_interband_ε2_from_800_to_2500_nm": 13}, "structure": {"cell": {"a": 8.218, "b": 11.495, "c": 3.988}, "sites": [["Ca", "2a", 0, 0, 0], ["U", "2b", 0.5, 0, 0], ["U", "4f", 0.25, 0.25, 0.5], ["P", "4h", 0.2601, 0, 0.5], ["P", "4i", 0, 0.2523, 0]], "relaxed_in": "r²SCAN", "starting_structure": "a calculated one from the Alexandria database"}, "ground_state": {"method": "r²SCAN", "program": "dft", "energy_above_hull_meV_per_atom": 2, "magnetic_order": "ferromagnetic"}, "notes_on_the_results": {"notes": ["The free electrons' plasma energy is 2.25 eV (2.1 along a, 2.2 along b and 2.4 along c). The plasmon is given for light polarised along c, where the crystal conducts best. That polarisation's ε₁ first rises through zero at 1.00 eV, but with an ε₂ of 9.2 that is too damped to count as a plasmon. The lowest zero that is sharp, or has little loss, is the plasmon at 16.71 eV.", "Up to 8 eV, the mean ε₂ of the transitions between bands has local peaks of 11 at 3.2 eV and 8.7 at 7.0 eV. For light polarised along c, the ε₂ of the transitions between bands is already over 1 at 0.3 eV, the lowest energy that is looked at, so no onset is given. A clear window, in which it stays under 1 just above the plasmon, is looked for only where the plasmon lies under 5 eV.", "At 633 nm, depending on the polarisation, it reflects 30% along a, 32% along b and 36% along c, a contrast of 5 points by the unrounded values.", "Between 0.5 and 5 eV, a small sphere of it in water absorbs with its most prominent peak at 1.10 eV, where its cross-section for each volume is 8.8 μm² per μm³ and ε is 0.38 + 8.1i for the polarisation that absorbs most. By 5 eV that cross-section has risen further, to 41. The sphere's plasmon needs ε₁ near −3.5 and a small ε₂.", "From 0.58 eV to 1.08 eV, ε₁ is negative for one polarisation and positive for another, and that is the widest of several such stretches. But to count as hyperbolic it has to be larger in size than ε₂ in both, and no such range is 0.05 eV wide. Within that stretch it comes nearest at 0.90 eV, where ε is −2.4 + 14i along a, 4.0 + 12i along b and −4.3 + 12i along c.", "The remaining notes are on the crystal's structure and ground state.", "The ground state's moments on uranium are the spins alone, without the orbital moments that spin–orbit coupling brings. The real moments on uranium, and their order, may be quite different, and in many such metals they vanish."]}, "run_times": {"this_property": ["r²SCAN single point with independent-particle optics (8 atoms, 432 k-points, 94 empty bands, k·p interpolation between the k-points, spin-polarised): 6.3 min on 16 vCPUs (AMD EPYC)."]}}